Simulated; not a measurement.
{"formula": "HfRhSn", "space_group": "P-62m", "property": "Mössbauer parameters", "of": {"nucleus": "119Sn"}, "method": {"name": "r²SCAN", "program": "dft", "known_error": "In our tests its isomer shifts missed 27 measured ones by 0.12 mm/s on average, and its splittings were typically a quarter off, and too large for tin(II)."}, "notes": ["The parameters are for atoms at rest. Velocities are for the γ ray of 23.87 keV. The splitting has the sign of eQVzz, for the excited level's tabulated quadrupole moment Q of −132 mb (Stone, IAEA, INDC(NDS)-0833, 2021).", "The isomer shift is against CaSnO₃ or SnO₂, from the density at the nucleus by a straight line that is fitted to the measured shifts of 27 sites. How well it ranks similar crystals hasn't been tested.", "Spin–orbit coupling is left out, which can move the gradients at and beside Hf and Sn. In our tests it moved some heavy elements' by next to nothing, and Bi's in Bi₂Se₃ by over half.", "Where the asymmetry is near 1, the signs and Vzz's axis say little.", "The remaining notes are on the crystal's structure and ground state.", "A real form can lie above another if it is made at high pressure or temperature. DFT can also misrank two forms, as r²SCAN puts rutile above anatase, and hcp Co above bcc."], "structure": {"cell": {"a": 7.345, "c": 3.597}, "sites": [["Hf", "3f", 0.3956, 0, 0], ["Rh", "1a", 0, 0, 0], ["Rh", "2d", "1/3", "2/3", 0.5], ["Sn", "3g", 0.7312, 0, 0.5]], "relaxed_in": "r²SCAN", "starting_structure": "a calculated one from the Materials Project"}, "values": {"sites": {"Sn": {"isomer_shift_mm_per_s": 1.45, "quadrupole_splitting_mm_per_s": 0.49, "Vzz_1e21_V_per_m2": -5.2, "asymmetry": 0.95, "Vzz_axis": "at right angles to c"}}}, "ground_state": {"method": "r²SCAN", "program": "dft", "energy_above_hull_meV_per_atom": 17, "magnetic_order": "none"}, "notes_on_the_results": {"notes": ["By Löwdin's projections, Sn's valence shell holds 1.27 s and 3.00 p electrons, of which the p orbital along the axis of Vzz holds 1.07 electrons, and the two across it 0.97 each on average. These counts move charge from anions to cations, so they compare only between sites with like neighbours, and to about 0.03 electron. In our tests an imbalance of under 0.2 electron followed the gradient poorly. In a few test crystals an s electron was worth about +3.6 mm/s of shift, and a p electron −0.4.", "The remaining notes are on the crystal's structure and ground state.", "The crystal lies 17 meV per atom above another structure of this formula, one from the Materials Project in space group P-62c."]}, "run_times": {"this_property": ["r²SCAN single point with electric field gradients (9 atoms, 2,783 k-points): 22 s on 16 vCPUs (AMD EPYC).", "r²SCAN single point with electric field gradients (9 atoms, 1,458 k-points): 52 s on 4 vCPUs (AMD EPYC).", "r²SCAN single point (9 atoms, 686 k-points): 34 s on 4 vCPUs (AMD EPYC).", "Together these used 12 vCPU-minutes."]}}